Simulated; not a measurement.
{"title": "Selective deposition: H₂ [hydrogen] on what MoO₂Br₂ [dibromodioxomolybdenum] leaves on Si(100)-(2×1), with one H on each dimer atom", "notation": "A star marks what is bound to the surface. Where an atom is called the face's, it may be the fragment's.", "series": [{"series": "Selective deposition: H₂ [hydrogen] on what MoO₂Br₂ [dibromodioxomolybdenum] leaves on each surface", "what_changes": "the surface"}, {"series": "Selective deposition: H₂ [hydrogen] on what each precursor leaves on Si(100)-(2×1), with one H on each dimer atom", "what_changes": "the precursor"}, {"series": "Selective deposition: each co-reactant on what MoO₂Br₂ [dibromodioxomolybdenum] leaves on Si(100)-(2×1), with one H on each dimer atom", "what_changes": "the co-reactant"}], "method": {"slab": "The slab was cut from the bulk crystal, with 7 atomic layers and an H-capped back. The lowest 2 layers and their H are held. It carries the product of the fastest first reaction that was found, MoO₂Br₂ → MoOBr₂(H)* + O*, with what it took from the face in brackets. For this record DFT relaxed all but the 32 held atoms of the slab's 85 (MoSi₅₆H₂₄O₂Br₂), in a periodic cell of 10.87 by 10.87 Å at 90° (1.18 nm²) that is 27.5 Å high.", "dft": "Plane-wave PAW DFT, with a cutoff of 540 eV (around which the plane waves fade out), a 2×2 mesh of k-points shifted from Γ by 0.5 and 0.5 of a step, Gaussian smearing of 0.01 eV and a dipole correction. Each gas is one molecule in a box, at the same cutoff. Structures were converged on r²SCAN+rVV10's own forces, to 0.03 eV/Å unless a doubt says otherwise, by our optimiser, in which a learned potential only chooses the next point. Each energy is then a single point with a search for lower electronic states, magnetic ones included. The values in HSE06-D3(BJ), optB88-vdW and rev-vdW-DF2 are such single points on r²SCAN+rVV10's structures, and not those methods' own minima or saddles. ωB97M-V was run only where r²SCAN+rVV10 gives the slab a gap of over 1.2 eV in all the states concerned.", "search_for_poses": "The bound state is the lowest unreacted one that the searches for reactions met, so only places near the reacting sites were tried.", "search_for_reactions": "The sorts of reaction were chosen by rule, from the molecule's groups and the face's sites. Each was searched with the potential PET-MAD (PET-MAD-S 1.6, learned from r²SCAN without spin), with D3(BJ) added, from many docked starts at a few sites of each kind, by climbing from half-made bonds and by driving them. A second search with a learned potential proposed further paths. DFT followed the likeliest paths of the likeliest sorts, going by their tops and by how firmly their products are held. A product is its own path's, and a lower one may lie at another site. A saddle has a negative curvature in DFT, and was followed down on both sides. No barrier was searched for between the gas, the bound state and a path's own start. A lower path, or another reaction altogether, may exist.", "warnings": "The optimiser's points go through the program's interface for dynamics, which can warn of a trajectory's energy whenever the search jumps to an unrelated structure. A real change of electronic state at a given structure shows against its single point, and is then listed as a doubt.", "states": "All of these are r²SCAN+rVV10's, unless a key names another method. An atom's number is its place in the cell, and a bonded neighbour is any atom within about 1.3 times the sum of the covalent radii, which at a saddle can be a mere contact. Energies count from the surface before the step, with any arriving gas far away. An imaginary wavenumber is from DFT's curvature along a direction that the optimiser's model gave, so its size is a lower limit. Bader's charges are left out where their basins were doubtful, and on a slab with covalent bonds between like atoms, where their signs can mislead. Löwdin's are on another scale, and are too positive by the electrons that their orbitals miss, as their mean shows. A slab's gap and edges are those of the whole thin slab at its k-points, surface states and underside included, so they aren't the material's own. Those points omit Γ, so they can overstate even the slab's gap, and serve only to compare states. Where a molecule has no bound empty level, its LUMO is a state of its box. The dipole is the whole cell's, and is positive where its positive end is on top. Lists of vibrations hold the other atoms still, and so can give a smaller imaginary one. Positions are those of the molecule and the atoms that hold it, with the vacuum along +z."}, "known_errors": ["This method's transition states missed our check against measurements: r²SCAN+rVV10 put 18 of 19, mostly of small molecules on silicon and metals, lower against the gas than experiments do, and was off by 0.38 eV on average (76% of their mean size, or 3.7 decades in a rate at 250 °C), and rev-vdW-DF2 by 0.30 eV (59%). A second check judged r²SCAN+rVV10's mean errors by pass marks that we fixed beforehand. Its measurements are mostly of small molecules, and its desorptions mostly of weakly bound ones, near 200 K. The 55 free-energy barriers to desorption from metals were 22% off, mostly too high, which passes, but is no better than guessing one value for all (rev-vdW-DF2 was 30% off, mostly too low, and misses). Without Au and Ag r²SCAN+rVV10's error is 32%, which would miss. The 31 on bare oxides and graphite were 18% off, which passes (rev-vdW-DF2 was 29% off, and misses). The 20 prefactors of desorption were 1.5 decades off, mostly too high, which only just passes, but is no better than guessing one value for all. The 16 free-energy barriers to a first reaction on metals were 26% off, mostly too low, which misses (rev-vdW-DF2 was 26% off, mostly too low, and misses). The 14 free-energy barriers to a layer's decomposition on metals were 51% off, mostly too high, which misses, and is no better than guessing one value for all (rev-vdW-DF2 was 50% off, and misses). The worst was four times too high, in a perfect layer that left its fragments no free site, and 3 more layers gave no value. The 10 chances that a precursor reacts at a collision were 4.2 decades off, too high in 8, which misses, and is no better than guessing one value for all (rev-vdW-DF2 was 4.0 decades off, too high in 8, and misses). About half of those references are our estimates from the dose that saturates a face, whereas the calculation is for its best site. The 12 chances that H₂ or CH₄ reacts at a collision with a metal were 1.6 decades off, too high in 12, which passes (rev-vdW-DF2 was 1.0 decades off, too high in 10, and passes). The 43 full layers' densities were 27% off, which misses. On metals the outcome was right for 42 of 43 molecules that react on heating, and 18 of 27 that leave whole, which misses. Another 5 of its slowest cases hadn't ended. No rate was checked for a precursor of Mo, Ru or Hf, on a native oxide, or for any precursor on a layer.", "In r²SCAN+rVV10, 39 bound states moved by 0.02 eV on average (1% of the binding), and by 0.2 eV at most. The tops of 34 fastest reactions moved by 0.11 eV (11% of the barrier): four were lower by 0.1 to 0.5 eV, and three were higher, the worst by 0.8 and 1.2 eV. Once a slower reaction's top fell by 0.5 eV, which made it the fastest. Both searches share their potentials and their rules for sites, so they can miss the same path.", "Outside the rates, energies are electronic ones, extrapolated to no smearing, with no zero-point, thermal or entropy terms and no spin–orbit coupling. They hold for this slab and coverage, and the slab's size wasn't varied for this case.", "The face is one ideal slab, without steps, defects or impurities other than any that its description names, and it carries one such molecule in each cell.", "These are calculated steps on ideal slabs, and no forecast of whether or where a film grows, even where the methods agree. A rule that we built on such steps called 22 of 50 published cases of selective deposition rightly (44%), where always saying “no selectivity” gets 25.", "Our H-terminated Si(100) is taken to keep all its H, but a dimer's loss of H₂ costs only 2.2 eV on average in r²SCAN+rVV10. So a hot face has some bare dimers, whose reactions are left out, and can outweigh those that are given."], "doubts": ["This is the flat monohydride, whereas a wafer that was last cleaned in HF is rougher and richer in H."], "binding": {"value": {"quantity": "adsorption energy, which is negative where it binds. With its sign turned it's the barrier to desorption, if none lies in the way of adsorption", "eV": {"r²SCAN+rVV10": -0.05, "HSE06-D3(BJ)": -0.09, "optB88-vdW": -0.08, "rev-vdW-DF2": -0.06}, "agreement": "The slab's 4 methods with dispersion agree on the sign, and span 0.04 eV, about a value near zero."}, "held_by": "no bond or hydrogen bond, going by distances", "shortest_distances_Å": {"its H to the face's H": 2.45}, "states": {"the surface alone": {"bonded_neighbours_Å": {"H76": "Si52 1.49", "H80": "Si56 1.49"}, "loewdin_charges_e": {"H76": -0.08, "H80": -0.03, "mean of all atoms": 0.04}, "gap_eV": {"r²SCAN+rVV10": 0.76, "HSE06-D3(BJ)": 1.35}, "band_edges_from_the_vacuum_eV": {"r²SCAN+rVV10": {"highest_filled": -5.44, "lowest_empty": -4.67}, "HSE06-D3(BJ)": {"highest_filled": -5.7, "lowest_empty": -4.36}}, "dipole_e_Å": -0.11}, "the free molecule": {"bonded_neighbours_Å": {"H86": "H87 0.74", "H87": "H86 0.74"}, "loewdin_charges_e": {"H86": 0.04, "H87": 0.04, "mean of all atoms": 0.04}, "homo_lumo_gap_eV": {"r²SCAN+rVV10": 10.91, "HSE06-D3(BJ)": 11.49}}, "the bound molecule": {"bonded_neighbours_Å": {"H76": "Si52 1.49", "H80": "Si56 1.49", "H86": "H87 0.74", "H87": "H86 0.74"}, "loewdin_charges_e": {"H76": -0.09, "H80": -0.04, "H86": 0.03, "H87": 0.03, "mean of all atoms": 0.04}, "gap_eV": {"r²SCAN+rVV10": 0.77, "HSE06-D3(BJ)": 1.35}, "dipole_e_Å": -0.09}}, "vibrations": {"method": "r²SCAN+rVV10, harmonic, with imaginary wavenumbers written as negative", "moving_atoms": "H2", "zero_point_energy_less_the_reactants_eV": 0.04, "wavenumbers_per_cm": [4393, 190, 171, 134, 84, 72]}, "positions_Å": "Si52 -5.67 2.93 14.99; Si56 0.52 2.22 14.95; H76 -5.06 2.29 16.20; H80 0.16 2.58 16.35; H86 -2.13 3.03 17.10; H87 -2.81 2.74 17.16"}, "reactions": [{"sort": "transfer of its hydrogen to the fragment's Br", "equation": "MoHOBr₂* + H₂ → MoH₂OBr* + HBr", "reacting_bonds": {"where_the_path's_search_began": "at the grafted Mo, with the molecule's hydrogen going straight to the Br", "bonds_to_form": ["H87–Br84", "Mo81–H86"], "bonds_to_break": ["H86–H87"], "bonds_free_to_break_or_stay": ["Mo81–Br84"]}, "outcome": "One saddle was found on the path.", "clusters": "A value “on a cluster” is the slab's in HSE06-D3(BJ), plus the named method's less HSE06-D3(BJ)'s on H20Br2MoO2Si10, which is cut from each structure around the reacting atoms, with H on its 15 cut bonds. A gas is its own cluster. Those runs are the DFT code's, all-electron and scalar-relativistic, with the functionals in x2c-TZVPPall with added diffuse functions, and with no counterpoise correction. Whatever the cluster leaves out, such as most of a molecule's binding by dispersion, stays the hybrid's. As a test of the cut, the change from r²SCAN+rVV10 to HSE06-D3(BJ) in the barrier differs by 0.02 eV between cluster and slab, or 2% of that value.", "values": [{"quantity": "barrier, from the bound molecule to the highest saddle", "eV": {"r²SCAN+rVV10": 0.83, "HSE06-D3(BJ)": 0.78, "optB88-vdW": 1.01, "rev-vdW-DF2": 0.92}, "agreement": "The slab's 4 methods with dispersion span 0.23 eV, or 28% of r²SCAN+rVV10's value."}, {"quantity": "energy of the highest saddle, from the reactants apart", "eV": {"r²SCAN+rVV10": 0.78, "HSE06-D3(BJ)": 0.69, "optB88-vdW": 0.93, "rev-vdW-DF2": 0.86, "ωB97M-V on a cluster": 0.74}, "agreement": "The slab's 4 methods with dispersion agree on the sign, and span 0.24 eV, or 31% of r²SCAN+rVV10's value."}, {"quantity": "reaction energy with all the products on the surface, from the reactants apart", "eV": {"r²SCAN+rVV10": 0.46, "HSE06-D3(BJ)": 0.21, "optB88-vdW": 0.57, "rev-vdW-DF2": 0.5, "ωB97M-V on a cluster": 0.18}, "agreement": "The slab's 4 methods with dispersion agree on the sign, and span 0.36 eV, or 78% of r²SCAN+rVV10's value."}, {"quantity": "reaction energy with the by-product in the gas, from the reactants apart", "eV": {"r²SCAN+rVV10": 0.71, "HSE06-D3(BJ)": 0.51, "optB88-vdW": 0.87, "rev-vdW-DF2": 0.75, "ωB97M-V on a cluster": 0.43}, "agreement": "The slab's 4 methods with dispersion agree on the sign, and span 0.36 eV, or 51% of r²SCAN+rVV10's value."}, {"quantity": "desorption energy of the by-product, which includes the surface's relaxation afterwards, with no barrier searched for", "eV": {"r²SCAN+rVV10": 0.25, "HSE06-D3(BJ)": 0.3, "optB88-vdW": 0.3, "rev-vdW-DF2": 0.25, "ωB97M-V on a cluster": 0.25}, "agreement": "The slab's 4 methods with dispersion agree on the sign, and span 0.05 eV, or 20% of r²SCAN+rVV10's value."}], "states": [{"state": "the path's start", "is": "a minimum", "energy_eV": 0.21, "lengths_Å": {"H87–Br84": 2.56, "Mo81–H86": 1.88, "H86–H87": 0.83, "Mo81–Br84": 2.49}, "other_bonds_since_the_reactants": "Si49–H73 and Mo81–H87 formed"}, {"state": "the saddle", "is": "a saddle", "energy_eV": 0.78, "lengths_Å": {"H87–Br84": 1.53, "Mo81–H86": 1.71, "H86–H87": 1.39, "Mo81–Br84": 2.94}, "angles_deg": {"H86–H87–Br84": 160, "Mo81–Br84–H87": 44, "H87–H86–Mo81": 85, "Br84–Mo81–H86": 71}, "imaginary_wavenumber_per_cm": 60, "bonded_neighbours_Å": {"Mo81": "O83 1.67, H73 1.69, H86 1.71, H87 2.12, Br85 2.45, Br84 2.94, Si49 2.53", "Br84": "H87 1.53, Mo81 2.94", "H86": "Mo81 1.71", "H87": "Br84 1.53, Mo81 2.12"}, "loewdin_charges_e": {"Mo81": 0.96, "Br84": -0.14, "H86": -0.06, "H87": 0.16, "mean of all atoms": 0.04}, "gap_eV": {"r²SCAN+rVV10": 1.29, "HSE06-D3(BJ)": 1.97}, "dipole_e_Å": -0.03}, {"state": "the path's end", "is": "a minimum", "energy_eV": 0.46, "lengths_Å": {"H87–Br84": 1.43, "Mo81–H86": 1.7, "H86–H87": 2.4, "Mo81–Br84": 4.62}, "bonded_neighbours_Å": {"Mo81": "O83 1.67, H73 1.69, H86 1.70, Br85 2.45, Si49 2.49, Si54 3.18", "Br84": "H87 1.43", "H86": "Mo81 1.70", "H87": "Br84 1.43"}, "loewdin_charges_e": {"Mo81": 0.96, "Br84": -0.16, "H86": -0.06, "H87": 0.19, "mean of all atoms": 0.04}, "gap_eV": {"r²SCAN+rVV10": 1.57, "HSE06-D3(BJ)": 2.09}, "dipole_e_Å": -0.38, "other_bonds_since_the_reactants": "Si54–Mo81 formed"}, {"state": "the surface after the step", "is": "a minimum", "lengths_Å": {"Mo81–H86": 1.7}, "bonded_neighbours_Å": {"Mo81": "O83 1.67, H73 1.69, H86 1.70, Br85 2.46, Si49 2.49, Si54 3.17", "H86": "Mo81 1.70"}, "loewdin_charges_e": {"Mo81": 0.96, "H86": -0.05, "mean of all atoms": 0.04}, "gap_eV": {"r²SCAN+rVV10": 1.55, "HSE06-D3(BJ)": 2.09}, "band_edges_from_the_vacuum_eV": {"r²SCAN+rVV10": {"highest_filled": -5.64, "lowest_empty": -4.09}, "HSE06-D3(BJ)": {"highest_filled": -5.92, "lowest_empty": -3.83}}, "dipole_e_Å": -0.23, "other_bonds_since_the_reactants": "Si54–Mo81 formed"}, {"state": "the leaving gas", "is": "a molecule of HBr", "lengths_Å": {"H87–Br84": 1.42}, "bonded_neighbours_Å": {"Br84": "H87 1.42", "H87": "Br84 1.42"}, "loewdin_charges_e": {"Br84": -0.14, "H87": 0.22, "mean of all atoms": 0.04}, "homo_lumo_gap_eV": {"r²SCAN+rVV10": 6.8, "HSE06-D3(BJ)": 7.32}}], "vibrations_at_its_top": {"method": "r²SCAN+rVV10, harmonic, with imaginary wavenumbers written as negative", "moving_atoms": "H3BrMo", "zero_point_energy_less_the_reactants_eV": 0.08, "wavenumbers_per_cm": [1935, 1904, 1575, 867, 774, 727, 695, 550, 453, 390, 210, 83, 49, 35, -50]}, "positions_Å": {"the saddle": "Si49 2.96 5.16 15.04; H73 1.74 6.79 15.32; Mo81 1.59 6.20 16.90; O83 0.07 5.54 16.64; Br84 1.44 5.50 19.75; Br85 2.59 8.32 17.59; H86 2.54 4.80 17.18; H87 2.10 4.91 18.50", "the surface after the step": "Si49 2.90 5.23 15.03; Si54 -0.48 8.63 14.88; H73 1.35 6.74 14.76; Mo81 1.43 6.65 16.45; O83 0.22 5.59 16.89; Br85 2.56 8.38 17.77; H86 2.73 5.67 16.96"}}, {"sort": "transfer of its hydrogen to the fragment's O", "equation": "MoHOBr₂* + H₂ → MoH₂Br₂(OH)*", "reacting_bonds": {"where_the_path's_search_began": "at the grafted Mo, with the molecule's hydrogen going straight to the O", "bonds_to_form": ["H87–O83", "Mo81–H86"], "bonds_to_break": ["H86–H87"]}, "outcome": "One saddle was found on the path.", "values": [{"quantity": "barrier, from the bound molecule to the highest saddle", "eV": {"r²SCAN+rVV10": 1.44, "HSE06-D3(BJ)": 1.53, "optB88-vdW": 1.58, "rev-vdW-DF2": 1.48}, "agreement": "The slab's 4 methods with dispersion span 0.14 eV, or 10% of r²SCAN+rVV10's value."}, {"quantity": "energy of the highest saddle, from the reactants apart", "eV": {"r²SCAN+rVV10": 1.39, "HSE06-D3(BJ)": 1.44, "optB88-vdW": 1.5, "rev-vdW-DF2": 1.42}, "agreement": "The slab's 4 methods with dispersion agree on the sign, and span 0.11 eV, or 8% of r²SCAN+rVV10's value."}, {"quantity": "reaction energy with all the products on the surface, from the reactants apart", "eV": {"r²SCAN+rVV10": 0.52, "HSE06-D3(BJ)": 0.4, "optB88-vdW": 0.65, "rev-vdW-DF2": 0.6}, "agreement": "The slab's 4 methods with dispersion agree on the sign, and span 0.25 eV, or 48% of r²SCAN+rVV10's value."}], "states": [{"state": "the saddle", "is": "a saddle", "energy_eV": 1.39, "lengths_Å": {"H87–O83": 1.22, "Mo81–H86": 1.79, "H86–H87": 1.11}, "angles_deg": {"H86–H87–O83": 138, "H87–H86–Mo81": 75}, "imaginary_wavenumber_per_cm": 1492, "bonded_neighbours_Å": {"Mo81": "H73 1.69, H86 1.79, H87 1.84, O83 1.78, Br84 2.45, Br85 2.48, Si49 2.50", "O83": "H87 1.22, Mo81 1.78", "H86": "Mo81 1.79", "H87": "O83 1.22, Mo81 1.84"}, "loewdin_charges_e": {"Mo81": 0.95, "O83": -0.48, "H86": -0.08, "H87": 0.31, "mean of all atoms": 0.04}, "gap_eV": {"r²SCAN+rVV10": 0.84, "HSE06-D3(BJ)": 1.4}, "dipole_e_Å": -0.2}, {"state": "the path's end", "is": "a minimum", "energy_eV": 0.52, "lengths_Å": {"H87–O83": 0.96, "Mo81–H86": 1.66, "H86–H87": 2.48}, "bonded_neighbours_Å": {"Mo81": "H86 1.66, H73 1.70, O83 1.83, Br85 2.45, Br84 2.48, Si49 2.46", "O83": "H87 0.96, Mo81 1.83", "H86": "Mo81 1.66", "H87": "O83 0.96"}, "loewdin_charges_e": {"Mo81": 0.9, "O83": -0.56, "H86": -0.06, "H87": 0.46, "mean of all atoms": 0.04}, "gap_eV": {"r²SCAN+rVV10": 0.82, "HSE06-D3(BJ)": 1.4}, "dipole_e_Å": -0.15}]}], "rates": {"about": "Rates are by transition-state theory, from each named method's energies on r²SCAN+rVV10's structures, with a value for each temperature. The spread is the range of the methods' logarithms. rev-vdW-DF2 and optB88-vdW are close kin, so their agreement shows little. Gases are ideal, with their translation, rigid rotation, symmetry number and spin. Calculated vibrations are r²SCAN+rVV10's harmonic ones, of the whole molecule and of the surface's light atoms that it engages. A small imaginary one counts as real, and any under 50 cm⁻¹ is raised to that. Estimated vibrations come from a rule of ours, which turns a gas's rigid motions into soft vibrations and is fitted to calculated ones, so their prefactors are only typical ones. On 919 calculated states, most of them outside that fit, it misses the free energy's thermal part by 12% on average (about 13-fold in a rate at 280 °C), and by far more with bulky ligands, so it's shifted to match a like calculated state where there is one. Where H₂ meets a precursor's fragment, the estimate for a top or an added product is instead the median of the like calculated ones, which misses those by 7% on average. Every site is taken to cover 0.2 nm², to match the calculated one, to ignore its neighbours and to trap each molecule that strikes it while it's empty. Desorption follows from that by detailed balance. “At once” marks a constant over kT/h, about 10¹³ s⁻¹, where this theory fails and no spread is given. A reaction's rate is how fast an unreacted site is converted for good, if that were its only reaction. A product can fall back until its by-product leaves, or until a further step uses it up, which is assumed to take a second. Only the time that a site spends unreacted is counted, so a rate can exceed that step's. The rate includes the wait for a molecule, so it can't exceed the collisions, and methods that all reach that limit may still differ on the barrier. Tunnelling, other conformers and a weakly bound molecule's free gliding are left out, so the spread isn't the whole error. These are single steps on an ideal face, and not rates of growth.", "celsius": [150, 250, 350, 450], "gas_pressure_Pa": 10, "log10_collisions_with_a_site_per_second": [5.3, 5.2, 5.2, 5.1], "the_whole_molecule": {"vibrations": "calculated", "entropy_of_adsorption_J_per_mol_K_at_250_C_and_1_bar": -59, "desorption": {"log10_prefactor_per_second_at_250_C": 12.1, "log10_rate_constant_per_second": {"r²SCAN+rVV10": [12.6, 12.5, 12.4, 12.4], "rev-vdW-DF2": [12.5, 12.4, 12.3, 12.3], "optB88-vdW": [12.2, 12.2, 12.2, 12.1], "HSE06-D3(BJ)": [12.1, 12.1, 12.1, 12.1], "spread": [0.5, 0.4, 0.3, 0.3]}}, "log10_share_of_sites_taken_if_it_did_not_react": {"r²SCAN+rVV10": [-7.4, -7.3, -7.3, -7.2], "rev-vdW-DF2": [-7.2, -7.2, -7.2, -7.1], "optB88-vdW": [-6.9, -7.0, -7.0, -7.0], "HSE06-D3(BJ)": [-6.8, -6.9, -6.9, -6.9], "spread": [0.6, 0.4, 0.4, 0.3]}}, "reactions": [{"equation": "MoHOBr₂* + H₂ → MoH₂OBr* + HBr", "vibrations": "calculated", "over_its_transition_state_from_the_bound_molecule": {"log10_prefactor_per_second_at_250_C": 9.7, "arrhenius_activation_energy_eV_at_250_C": {"r²SCAN+rVV10": 0.77, "rev-vdW-DF2": 0.86, "optB88-vdW": 0.96, "HSE06-D3(BJ)": 0.73}, "log10_rate_constant_per_second": {"r²SCAN+rVV10": [0.4, 2.2, 3.4, 4.2], "rev-vdW-DF2": [-0.6, 1.3, 2.7, 3.6], "optB88-vdW": [-1.8, 0.4, 1.9, 2.9], "HSE06-D3(BJ)": [1.0, 2.6, 3.8, 4.6], "spread": [2.8, 2.2, 1.9, 1.7]}}, "log10_reverse_rate_constant_per_second": {"r²SCAN+rVV10": [8.8, 9.4, 9.9, 10.2], "rev-vdW-DF2": [8.4, 9.1, 9.6, 9.9], "optB88-vdW": [8.3, 9.1, 9.6, 9.9], "HSE06-D3(BJ)": [6.8, 7.8, 8.5, 9.0], "spread": [2.0, 1.6, 1.4, 1.2]}, "desorption_of_its_by_product": {"log10_rate_constant_per_second": {"r²SCAN+rVV10": [12.7, "at once", "at once", "at once"], "rev-vdW-DF2": [12.7, "at once", "at once", "at once"], "optB88-vdW": [12.1, 12.6, 12.9, 13.2], "HSE06-D3(BJ)": [12.1, 12.6, 12.9, 13.1], "spread": [0.6, null, null, null]}}, "log10_chance_that_a_colliding_molecule_reacts_before_it_leaves": {"r²SCAN+rVV10": [-12.2, -10.3, -9.1, -8.1], "rev-vdW-DF2": [-13.1, -11.1, -9.7, -8.7], "optB88-vdW": [-14.0, -11.8, -10.3, -9.2], "HSE06-D3(BJ)": [-11.1, -9.5, -8.3, -7.5], "spread": [2.9, 2.3, 2.0, 1.7]}, "log10_rate_per_site_per_second_if_it_were_the_only_reaction": {"r²SCAN+rVV10": [-6.9, -5.1, -3.9, -3.0], "rev-vdW-DF2": [-7.9, -5.9, -4.5, -3.5], "optB88-vdW": [-8.7, -6.6, -5.1, -4.0], "HSE06-D3(BJ)": [-5.9, -4.3, -3.2, -2.4], "spread": [2.8, 2.3, 1.9, 1.6]}}, {"equation": "MoHOBr₂* + H₂ → MoH₂Br₂(OH)*", "note": "By r²SCAN+rVV10 at 150 °C its product mostly falls back, so its rate rests on the assumed further step, and would be higher if that is quicker.", "vibrations": "calculated and estimated", "over_its_transition_state_from_the_bound_molecule": {"log10_prefactor_per_second_at_250_C": 9.6, "log10_rate_constant_per_second": {"r²SCAN+rVV10": [-7.2, -4.0, -1.8, -0.2], "rev-vdW-DF2": [-7.7, -4.4, -2.1, -0.5], "optB88-vdW": [-8.9, -5.3, -2.9, -1.2], "HSE06-D3(BJ)": [-8.3, -4.9, -2.5, -0.9], "spread": [1.7, 1.3, 1.1, 1.0]}}, "log10_rate_per_site_per_second_if_it_were_the_only_reaction": {"r²SCAN+rVV10": [-18.5, -17.0, -15.9, -15.2], "rev-vdW-DF2": [-19.5, -17.8, -16.6, -15.8], "optB88-vdW": [-20.0, -18.2, -17.0, -16.1], "HSE06-D3(BJ)": [-17.1, -15.8, -15.0, -14.4], "spread": [2.9, 2.4, 2.0, 1.7]}}]}, "notes_on_the_results": {"doubts": ["The fragment is taken as given. By r²SCAN+rVV10 at 250 °C and 10 Pa it forms at 10^-5.8 s⁻¹ for each site, and falls back at 10^-4.8 s⁻¹."]}, "run_times": ["r²SCAN+rVV10 relaxation, with the learned potential PET-MAD choosing the steps, 9 runs (85 to 87 atoms): 43 to 194 s each on 16 vCPUs (AMD EPYC, Intel Xeon).", "r²SCAN+rVV10 single point, with a search for lower electronic states, 15 runs (85 to 87 atoms): 130 to 605 s each on 16 vCPUs (AMD EPYC, Intel Xeon).", "r²SCAN+rVV10 relaxation of a molecule in the DFT code, with the learned potential PET-MAD choosing the steps, 2 runs (2 atoms): 13 to 16 s each on 8 vCPUs (AMD EPYC, Intel Xeon).", "r²SCAN+rVV10 single point of a molecule in the DFT code, with a search for lower electronic states, 2 runs (2 atoms): 18 s each on 8 vCPUs (AMD EPYC, Intel Xeon).", "search for the step's paths with the learned potential PET-MAD and D3(BJ), 2 runs (87 atoms): 1,230 to 2,141 s each on 16 vCPUs (AMD EPYC, Intel Xeon).", "first guesses at the step's saddles with the learned potential PET-MAD and D3(BJ), 2 runs (87 atoms): 214 to 314 s each on 16 vCPUs (AMD EPYC, Intel Xeon).", "searches for saddles and their ends with a learned potential, and not DFT, 6 runs (87 atoms): 8 to 143 s each on one shared H100.", "turning groups about their bonds, with no energies, 2 runs: 3 s each on 4 vCPUs (AMD EPYC).", "checks of the proposed structures with the learned potential PET-MAD and D3(BJ), 2 runs (87 atoms): 236 to 269 s each on 8 vCPUs (AMD EPYC).", "r²SCAN+rVV10 search for saddles and their ends in the DFT code, with the learned potential PET-MAD choosing the steps, 2 runs (87 atoms): 660 to 1,883 s each on 32 vCPUs (AMD EPYC, Intel Xeon).", "anneals by molecular dynamics, and relaxations with a learned potential, and not DFT, 2 runs (85 to 87 atoms): 48 to 50 s each on one shared H100.", "rev-vdW-DF2 single point of a molecule in the DFT code, with a search for lower electronic states, 2 runs (2 atoms): 10 to 38 s each on 8 vCPUs (AMD EPYC, Intel Xeon).", "optB88-vdW single point of a molecule in the DFT code, with a search for lower electronic states, 2 runs (2 atoms): 10 to 36 s each on 8 vCPUs (AMD EPYC, Intel Xeon).", "HSE06-D3(BJ) single point of a molecule in the DFT code, with a search for lower electronic states, 2 runs (2 atoms): 9 to 33 s each on 8 vCPUs (AMD EPYC, Intel Xeon).", "rev-vdW-DF2 single point, with a search for lower electronic states (85 atoms): 206 s on 16 vCPUs (Intel Xeon).", "optB88-vdW single point, with a search for lower electronic states (85 atoms): 90 s on 16 vCPUs (AMD EPYC).", "HSE06-D3(BJ) single point, with a search for lower electronic states (85 atoms): 1,859 s on 16 vCPUs (Intel Xeon).", "rev-vdW-DF2 single points on 4 structures in the DFT code, with a search for lower electronic states (87 atoms): 1,637 s on 16 vCPUs (Intel Xeon).", "optB88-vdW single points on 4 structures in the DFT code, with a search for lower electronic states (87 atoms): 295 s on 16 vCPUs (AMD EPYC).", "HSE06-D3(BJ) single points on 4 structures in the DFT code, with a search for lower electronic states (87 atoms): 917 s on 16 vCPUs (AMD EPYC).", "rev-vdW-DF2 single points on 3 structures in the DFT code, with a search for lower electronic states (87 atoms): 369 s on 16 vCPUs (AMD EPYC).", "optB88-vdW single points on 3 structures in the DFT code, with a search for lower electronic states (87 atoms): 419 s on 16 vCPUs (Intel Xeon).", "HSE06-D3(BJ) single points on 3 structures in the DFT code, with a search for lower electronic states (87 atoms): 1,068 s on 16 vCPUs (AMD EPYC).", "r²SCAN+rVV10 force constants by finite differences in the DFT code, 7 runs (85 to 87 atoms): 127 to 1,484 s each on 16 vCPUs (AMD EPYC, Intel Xeon).", "r²SCAN+rVV10 force constants by finite differences in the DFT code, 2 runs (2 atoms): 25 to 47 s each on 8 vCPUs (AMD EPYC, Intel Xeon).", "single points of a molecule or a capped cluster in HSE06-D3(BJ), ωB97M-V, r²SCAN+rVV10, in a triple-zeta basis, in the DFT code, 4 runs (33 to 35 atoms): 87 to 206 s each on 16 vCPUs (AMD EPYC, Intel Xeon).", "single points of a molecule or a capped cluster in HSE06-D3(BJ), ωB97M-V, r²SCAN+rVV10, in a triple-zeta basis, in the DFT code, 3 runs (2 to 33 atoms): 4 to 101 s each on 8 vCPUs (AMD EPYC, Intel Xeon)."]}